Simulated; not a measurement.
{"step": "SiHCl3* → SiCl3* + H*", "covered_by": "Cl*, 10 in the cell, or 8.0 a nm²", "face": "tetragonal WSi₂(112)", "about": "Part of a network of reactions for the thermal atomic layer deposition of WSi2 on itself. The slab was cut from the crystal at rev-vdW-DF2's lattice (a = 3.226, c = 7.858 Å), and is 8.4 Å thick, with its lowest 57% of atoms held and Si outermost. In rev-vdW-DF2 it had the lowest surface energy of 19 endings of 9 low-index faces that aren't polar, each in its smallest cell, at chemical potentials midway between those of the film's equilibria with its two neighbouring solids. In rev-vdW-DF2's tests of this slab with Cl, CO and an adatom, a finer k-mesh than the energies' moved an energy of adsorption by up to 0.005 eV (0.3%), a wider cell (where the site was the same) by 0.04 eV (2.4%), and more held layers by 0.09 eV (5.5%), where the percentages are of those energies' mean size. Its outer atoms shift off their symmetric places, in patterns that lie within 0.02 eV a cell of one another. The film is taken to be this form of the crystal, though it may grow in another, or be amorphous.", "method": "Plane-wave PAW DFT in our DFT code. rev-vdW-DF2 made the structures and vibrations, from starts that learned potentials proposed, and r²SCAN+rVV10, optB88-vdW and RPBE are single points on those structures. optB88-vdW is close kin to rev-vdW-DF2, so their agreement shows little. RPBE has no dispersion, so it binds large fragments too weakly, to the slab and to each other. A star marks what is adsorbed. Energies are electronic, with no zero-point energy unless they say so. PET-MAD ran with D3 dispersion. The slab is W24Si60, with its lowest 48 atoms held, in a cell of 1.24 nm² by 25 Å, with a dipole correction. Its k-mesh is 2×2 shifted for structures and 3×3 for energies, which are extrapolated from a Gaussian smearing of 0.2 eV. Each energy had a search for lower electronic states. rev-vdW-DF2's also tested for a magnet, and the other methods have spin only where it found one. In a bond or a structure the slab's atoms are marked (s) and the layer's (l), and z is from the slab's highest atom under the layer alone. Atoms count as bonded within 1.22 times the sum of their covalent radii plus 0.1 Å, and hollows of different stacking aren't told apart. Wavenumbers are with the slab held still, so by the reduced mass the stretch of a bond to one of its atoms is too low, by up to about half where that atom is much the lighter. The layer is held still too, so the stretch of a heavy atom's bond to one of its light atoms can be several times too low. The layer's copies are spectators, and whatever the equation names is added to them. Every structure has that same count, which stay whole on the slab but are arranged anew, and its energy is taken against the layer alone, as its own search arranged it, which needn't be the lowest way. What is added can squeeze the spectators into the rest of a small cell, which can cost more than on a wide face at this coverage. Only a metal atom that is added, bare or in a complex, may bond to spectators, and not if one of its ligands is their like. Any other bond to one counts as another species, and so as another step. Whether such a layer would form, or last at a process's temperature, isn't tested here. Each reactant and product is at its lowest found, in a cell of its own with the whole layer. But SiHCl3* was sought by landing the free molecule, so a lower form may lie behind a barrier. A path may pass through such a form, and the values still count from the given one.", "the_layer_alone_in_rev-vdW-DF2": {"copies_by_their_bonds": {"Cl to 1 Si": 9, "Cl to 1 Si and 1 W": 1}, "it_rebuilds_the_face": "It moves atoms of the slab by up to about 1.8 Å."}, "search": "The learned potential PET-MAD began 18 scans and 40 guesses with the bonds half made, tried tops in 112 further arrangements of the spectators, and refined the lowest. DFT tried 1 of its lowest paths, and a lower one may exist. Moves between sites, of the spectators too, are taken to be faster than the step.", "known_errors": ["Against 15 barriers of small molecules on Ru, Rh, Ir and NiAl, derived from measurements (three are those of functionals that match molecular beams, one of them RPBE), the mean absolute error was 0.41 eV (46% of the mean size) in rev-vdW-DF2, 0.50 (55%) in r²SCAN+rVV10, 0.35 (39%) in optB88-vdW and 0.16 (18%) in RPBE. On average rev-vdW-DF2 put the 7 from the gas 0.56 eV (77%) too low, the 5 splittings on the surface 0.29 eV (31%) too low and the 3 recombinations 0.28 eV (22%) too high. In rev-vdW-DF2, 29 differences between them of over 0.2 eV (0.87 on average) were 58% off, and 86% had the right sign. So rev-vdW-DF2 missed our pass mark (0.2 eV and 25%, with differences under 50% off and 85% right in sign). RPBE met it. Trends between faces are barely tested. No measured case had a halogen, a precursor or a large ligand, or was on Mo or a silicide.", "That check is of clean faces. Among spectators only two values were checked, water's binding among O on Ru and CO's barrier to burning among O on Rh (with 0.44 of a layer, against the measured 0.5), and the mean absolute error was 0.18 eV (20% of the mean size) in rev-vdW-DF2, 0.33 (37%) in r²SCAN+rVV10, 0.18 (21%) in optB88-vdW and 0.27 (30%) in RPBE. These are too few for a pass.", "A lower arrangement may exist. A fragment that is no step's reactant has seldom had such a start.", "Of 161 random states and tops on covered faces, a search twice as long from another seed found one lower by over 0.1 eV for 29 (18%), by 1.12 eV at most, and only a higher one for 25. It found one for 1 of the 2 that had none.", "In 14 random cases with no spin in the narrower cells, VASP's r²SCAN+rVV10 gave the saddles' heights over their two ends within 0.008 eV of this program's on average (1.0% of their mean size), and 0.04 eV at worst."], "outcome": "The top is a saddle that was converged on DFT's forces, with a negative curvature along its mode. DFT relaxations from its two sides gave the structures before and after it. Those could stop at 0.05 eV/Å, so either may be a shelf and no true minimum.", "top_above_the_free_molecule_eV": {"covered": {"r²SCAN+rVV10": 1.75, "optB88-vdW": 1.96, "RPBE": 3.7, "signs": "agree"}, "clean": {"rev-vdW-DF2": 0.06, "r²SCAN+rVV10": 0.11, "optB88-vdW": 0.01, "RPBE": 0.86}}, "rise_of_the_top_from_the_clean_face_eV": {"r²SCAN+rVV10": 1.64, "optB88-vdW": 1.95, "RPBE": 2.83, "signs": "agree"}, "in_rev-vdW-DF2": {"apart": {"H*": "H to 1 Si"}, "along_the_path": {"before": {"eV_against_the_top_on_the_structures_mesh": -0.81, "parting_Si2–H3_Å": 1.51, "bonded": "no bond to the slab"}, "top": {"eV_against_the_top_on_the_structures_mesh": 0.0, "parting_Si2–H3_Å": 1.72, "bonded": "Si to 1 Si; H to 1 Si"}, "after": {"eV_against_the_top_on_the_structures_mesh": -0.83, "parting_Si2–H3_Å": 3.08, "bonded": "Si to 1 Si; H to 1 Si"}}, "at_the_top": {"bonds_to_the_slab_Å": {"Si2–Si(s)": [2.65], "H3–Si(s)": [1.82]}, "own_bonds_Å": {"Cl1–Si2": 2.05, "Si2–H3": 1.72, "Si2–Cl4": 2.06, "Si2–Cl5": 2.04}, "bader_charge_e": -0.2, "bader_charges_e": {"Cl1": -0.7, "Si2": 2.44, "H3": -0.53, "Cl4": -0.7, "Cl5": -0.71}, "work_function_eV": {"the_layer_alone": 5.82, "with_it": 5.51}, "wavenumbers_cm-1": "342i 54 56 71 87 93 127 176 186 354 536 575 627 675 1020", "to_the_nearest_spectators_Å": ["Cl1–Cl(l) 3.34", "Cl4–Cl(l) 3.39", "Cl5–Cl(l) 3.42"], "structure_Å": "Cl1 0.00 0.00 2.41; Si2 1.84 0.40 1.58; H3 1.19 1.01 0.11; Cl4 3.01 -1.19 2.15; Cl5 2.63 2.12 2.34; Si(s) 2.43 0.29 -1.00; Cl(l) -0.60 2.99 1.04; Cl(l) 3.01 -3.84 0.04; Cl(l) 5.43 3.66 1.13"}}, "notes": ["In rev-vdW-DF2 the reactant's state has a rearranged layer and slab, which by themselves lie 0.77 eV below those against which the top is taken. The path wasn't joined to it, so no energy or rate is taken from that state.", "The two faces' tops are bound in unlike ways, so their difference includes a change of path."], "notes_on_the_results": {"doubts": ["H*, with the layer, moves an atom of the slab by about 1.74 Å, so it doesn't simply lie on the face as that was cut.", "The top, with the layer, moves an atom of the slab by about 1.74 Å, so it doesn't simply lie on the face as that was cut."]}, "run_times": ["a search for a fragment's layers with the learned potential PET-MAD (102 atoms): 2,910 s on 16 vCPUs (AMD EPYC).", "anneals by molecular dynamics, and relaxations with a learned potential, and not DFT (94 atoms): 142 s on one shared H100.", "relaxations with a learned potential, and not DFT (94 atoms): 2 s on one shared H100.", "rev-vdW-DF2 relaxation of a slab in our DFT code, 5 runs (94 atoms): 66 to 220 s each on 16 vCPUs (AMD EPYC).", "rev-vdW-DF2 single point on a slab in our DFT code, with a search for lower electronic states, 3 runs (94 to 99 atoms): 21 to 340 s each on 16 vCPUs (AMD EPYC, Intel Xeon).", "a search for a fragment's poses with the learned potential PET-MAD (89 atoms): 519 s on 16 vCPUs (AMD EPYC).", "a search for a step's saddles with the learned potential PET-MAD, 2 runs (89 to 99 atoms): 657 to 2,379 s each on 16 vCPUs (AMD EPYC, Intel Xeon).", "a search for a fragment's poses among spectators with the learned potential PET-MAD (99 atoms): 559 s on 16 vCPUs (AMD EPYC).", "rev-vdW-DF2 search for a saddle and its ends in our DFT code, with the learned potential PET-MAD choosing the steps (99 atoms): 513 s on 16 vCPUs (Intel Xeon).", "r²SCAN+rVV10 single point on a slab in our DFT code, with a search for lower electronic states, 2 runs (94 to 99 atoms): 152 to 263 s each on 16 vCPUs (AMD EPYC, Intel Xeon).", "optB88-vdW single point on a slab in our DFT code, with a search for lower electronic states, 2 runs (94 to 99 atoms): 48 to 58 s each on 16 vCPUs (AMD EPYC, Intel Xeon).", "RPBE single point on a slab in our DFT code, with a search for lower electronic states, 2 runs (94 to 99 atoms): 32 to 53 s each on 16 vCPUs (AMD EPYC).", "rev-vdW-DF2 force constants of an adsorbate by finite differences in our DFT code (99 atoms): 757 s on 16 vCPUs (Intel Xeon)."]}